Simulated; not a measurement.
{"formula": "Y4RhPd3", "space_group": "Pmm2", "property": "plasma frequency and Fermi velocity", "method": {"name": "r²SCAN", "program": "The DFT code and BoltzTraP2 26.3.1", "known_error": "In our tests on 28 metals, its plasma frequencies missed the measured ones by 13% in the median and were mostly too high, most of all in the magnets Fe and FeSn, at 1.7 and 2.6 times the measured."}, "notes": ["BoltzTraP2 interpolated the bands from 1365 irreducible k-points. The sums over the Fermi surface are at 300 K, without spin–orbit coupling. The plasma frequency is Drude's, unscreened. All electrons are taken to have one mean free path λ, which isn't calculated. Correlations that make electrons heavier are left out."], "structure": {"cell": {"a": 3.719, "b": 4.504, "c": 10.491}, "sites": [["Y", "1a", 0, 0, 0], ["Y", "1b", 0, 0.5, 0.2819], ["Y", "1c", 0.5, 0, 0.5136], ["Y", "1d", 0.5, 0.5, 0.7818], ["Rh", "1a", 0, 0, 0.7348], ["Pd", "1b", 0, 0.5, 0.5586], ["Pd", "1c", 0.5, 0, 0.2296], ["Pd", "1d", 0.5, 0.5, 0.0615]], "relaxed_in": "r²SCAN", "starting_structure": "a calculated one from the Alexandria database"}, "values": {"plasma_frequency_eV": 4.05, "rms_fermi_velocity_1e5_m_per_s": 4.55, "resistivity_times_mean_free_path_1e-16_ohm_m2": 14.5, "lowest_plasma_frequency_eV": 2.86, "highest_plasma_frequency_eV": 4.88, "resistivity_times_mean_free_path_along_best_axis_1e-16_ohm_m2": 10.5, "resistivity_times_mean_free_path_along_worst_axis_1e-16_ohm_m2": 30.8}, "ground_state": {"method": "r²SCAN", "program": "dft", "energy_above_hull_meV_per_atom": 11, "magnetic_order": "none"}, "notes_on_the_results": {"notes": ["The plasma frequency is 4.88 eV along b, 4.16 along a and 2.86 along c, with a root mean square of 4.05. On their own k-mesh, these sums have 0.67 states per eV and atom at the Fermi level.", "The resistivity times λ is 10.5 × 10⁻¹⁶ Ω m² along b, 12.5 along a and 30.8 along c, with a harmonic mean of 14.5."]}, "run_times": {"this_property": ["r²SCAN single point with band energies (8 atoms, 252 k-points, bands at 90 k-points): 35 s on 4 vCPUs (AMD EPYC).", "r²SCAN single point with band energies, 7 runs (8 atoms, 252 k-points): from 14 s (bands at 210 k-points) to 25 s (bands at 682 k-points) on 16 vCPUs (AMD EPYC), summing to 2.5 min.", "BoltzTraP2, band interpolation and Boltzmann transport, 4 runs (8 atoms, 6 bands): from 4 s (210 irreducible k-points) to 17 s (1,365 irreducible k-points) on 4 vCPUs (AMD EPYC), summing to 32 s.", "Together these used 44 vCPU-minutes."]}}